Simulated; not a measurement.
{"formula": "Sr3BCNCl2", "space_group": "Pnma", "property": "electric field gradients and quadrupole couplings", "method": {"name": "r²SCAN", "program": "dft", "known_error": "In our tests on 74 crystals, 83 quadrupole couplings of various elements lay typically 10% from the measured ones, and within 25% four times in five, though small ones can be far off."}, "notes": ["The gradients are for atoms at rest. Vzz is the tensor's principal value of largest size. A coupling is the size of eQVzz/h, for the isotope's tabulated quadrupole moment Q (Stone, IAEA, INDC(NDS)-0833, 2021). A site's number counts its element's sites in the structure's order.", "The remaining notes are on the crystal's structure and ground state.", "The gap in r²SCAN is typically 20 to 30% too narrow, by our tests."], "caution": "Some of these results are doubtful; see the notes after them.", "structure": {"cell": {"a": 14.617, "b": 4.073, "c": 11.674}, "sites": [["Sr", "4c", 0.1111, 0.25, 0.1325], ["Sr", "4c", 0.3241, 0.25, 0.3016], ["Sr", "4c", 0.3573, 0.25, 0.9381], ["B", "4c", 0.2557, 0.25, 0.6089], ["C", "4c", 0.2849, 0.25, 0.7265], ["N", "4c", 0.2426, 0.25, 0.4935], ["Cl", "4c", -0.0028, 0.25, 0.3603], ["Cl", "4c", 0.0435, 0.25, 0.8915]], "relaxed_in": "r²SCAN", "starting_structure": "a calculated one from the Materials Project"}, "values": {"sites": {"Sr1": {"Vzz_1e21_V_per_m2": 7.35, "asymmetry": 0.01, "isotope": "87Sr", "quadrupole_coupling_size_MHz": 54.2, "highest_NQR_line_MHz": 9.04}, "Sr2": {"Vzz_1e21_V_per_m2": -2.76, "asymmetry": 0.54, "isotope": "87Sr", "quadrupole_coupling_size_MHz": 20.3, "highest_NQR_line_MHz": 3.31}, "Sr3": {"Vzz_1e21_V_per_m2": -2.47, "asymmetry": 0.97, "isotope": "87Sr", "quadrupole_coupling_size_MHz": 18.2, "highest_NQR_line_MHz": 2.79}, "B": {"Vzz_1e21_V_per_m2": -3.32, "asymmetry": 0.02, "isotope": "11B", "quadrupole_coupling_size_MHz": 3.25, "highest_NQR_line_MHz": 1.63}, "C": {"Vzz_1e21_V_per_m2": -1.62, "asymmetry": 0.23}, "N": {"Vzz_1e21_V_per_m2": -1.8, "asymmetry": 0.06, "isotope": "14N", "quadrupole_coupling_size_MHz": 0.887, "highest_NQR_line_MHz": 0.679}, "Cl1": {"Vzz_1e21_V_per_m2": -2.59, "asymmetry": 1.0, "isotope": "35Cl", "quadrupole_coupling_size_MHz": 5.12, "highest_NQR_line_MHz": 2.95}, "Cl2": {"Vzz_1e21_V_per_m2": -2.36, "asymmetry": 0.13, "Vzz_axis": "at 31° to its shortest bond (to Sr)", "isotope": "35Cl", "quadrupole_coupling_size_MHz": 4.65, "highest_NQR_line_MHz": 2.33}}}, "ground_state": {"method": "r²SCAN", "program": "dft", "energy_above_hull_meV_per_atom": 0, "magnetic_order": "none"}, "notes_on_the_results": {"notes": ["By Löwdin's projections, Cl1's p orbital along the axis of Vzz holds 1.85 electrons, and the two across it 1.81 each on average; Cl2's p orbital along the axis of Vzz holds 1.83 electrons, and the two across it 1.80 each on average. These counts move charge from anions to cations, so they compare only between sites with like neighbours, and to about 0.03 electron. In our tests an imbalance of under 0.2 electron followed the gradient poorly.", "Where the asymmetry is near 1, Vzz's sign and axis say little."]}, "run_times": {"this_property": ["r²SCAN single point with electric field gradients (32 atoms, 56 k-points): 13 s on 16 vCPUs (AMD EPYC).", "r²SCAN single point (32 atoms, 56 k-points): 20 s on 16 vCPUs (AMD EPYC).", "Together these used 8.8 vCPU-minutes."]}}